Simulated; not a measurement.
{"formula": "TiNb14Ir", "space_group": "Cmmm", "property": "electric field gradients and quadrupole couplings", "method": {"name": "r²SCAN", "program": "dft", "known_error": "These runs use the DFT code's usual PAW data, as the ground state did."}, "notes": ["The gradients are for atoms at rest. Vzz is the tensor's principal value of largest size. A coupling is the size of eQVzz/h, for the isotope's tabulated quadrupole moment Q (Stone, IAEA, INDC(NDS)-0833, 2021). A site's number counts its element's sites in the structure's order.", "Spin–orbit coupling is left out, which can move the gradients at and beside Ir. In our tests it moved some heavy elements' by next to nothing, and Bi's in Bi₂Se₃ by over half.", "The gradients are those of the magnetic state, whose order, uneven filling of the orbitals or slight distortion can give a site a gradient or an asymmetry that the structure's symmetry forbids. Where it makes a site's atoms differ, the largest is given. An NQR line leaves out the hyperfine field of that order, which would split it."], "caution": "Some of these results are doubtful; see the notes after them.", "structure": {"cell": {"a": 6.574, "b": 9.277, "c": 9.246}, "sites": [["Ti", "2a", 0, 0, 0], ["Nb", "2c", 0.5, 0, 0.5], ["Nb", "2d", 0, 0, 0.5], ["Nb", "4e", 0.25, 0.25, 0], ["Nb", "4f", 0.25, 0.25, 0.5], ["Nb", "8n", 0, 0.2472, 0.2451], ["Nb", "8o", 0.2523, 0, 0.2454], ["Ir", "2b", 0.5, 0, 0]], "relaxed_in": "r²SCAN", "starting_structure": "a calculated one from the Alexandria database"}, "values": {"sites": {"Ti": {"Vzz_1e21_V_per_m2": 3.37, "asymmetry": 0.44, "isotope": "49Ti", "quadrupole_coupling_size_MHz": 20.1, "highest_NQR_line_MHz": 4.22}, "Nb1": {"Vzz_1e21_V_per_m2": -2.09, "asymmetry": 0.98, "isotope": "93Nb", "quadrupole_coupling_size_MHz": 16.2, "highest_NQR_line_MHz": 2.48}, "Nb2": {"Vzz_1e21_V_per_m2": 2.85, "asymmetry": 0.11, "isotope": "93Nb", "quadrupole_coupling_size_MHz": 22.0, "highest_NQR_line_MHz": 3.67}, "Nb3": {"Vzz_1e21_V_per_m2": -3.79, "asymmetry": 0.11, "isotope": "93Nb", "quadrupole_coupling_size_MHz": 29.3, "highest_NQR_line_MHz": 4.88}, "Nb4": {"Vzz_1e21_V_per_m2": 1.93, "asymmetry": 0.37, "isotope": "93Nb", "quadrupole_coupling_size_MHz": 15.0, "highest_NQR_line_MHz": 2.47}, "Nb5": {"Vzz_1e21_V_per_m2": 2.9, "asymmetry": 0.53, "isotope": "93Nb", "quadrupole_coupling_size_MHz": 22.4, "highest_NQR_line_MHz": 3.65}, "Nb6": {"Vzz_1e21_V_per_m2": -3.21, "asymmetry": 0.78, "isotope": "93Nb", "quadrupole_coupling_size_MHz": 24.8, "highest_NQR_line_MHz": 3.93}, "Ir": {"Vzz_1e21_V_per_m2": 2.36, "asymmetry": 0.3, "Vzz_axis": "along c", "isotope": "191Ir", "quadrupole_coupling_size_MHz": 46.6, "highest_NQR_line_MHz": 23.7}}}, "ground_state": {"method": "r²SCAN", "program": "dft", "energy_above_hull_meV_per_atom": 30, "magnetic_order": "ferromagnetic", "kind_of_order_is_decided_in_this_method": false}, "notes_on_the_results": {"notes": ["At Ir, a coarser mesh of k-points changes the gradient by 22%.", "By Löwdin's projections in the DFT code, Ir's d orbitals hold 7.81 electrons, and dxy + dx²−y² − (dxz + dyz)/2 − dz² is −0.01, with z along the axis of Vzz. These counts move charge from anions to cations, so they compare only between sites with like neighbours, and to about 0.03 electron. A positive imbalance makes Vzz more positive, but uneven p orbitals, which aren't counted, often outweigh it.", "The gradient at Ir is less sure than the known error says.", "At Ti, Nb1, Nb2, Nb3, Nb4, Nb5 and Nb6, a coarser mesh of k-points may change the gradient by up to a quarter, or by 0.04 × 10²¹ V/m² where it is small.", "Where the asymmetry is near 1, Vzz's sign and axis say little.", "The remaining notes are on the crystal's structure and ground state.", "The magnetic order is undecided, since the lowest states are too close to rank with confidence. DFT often gives a metal weak moments that the real one lacks, so this one's may not be real."]}, "run_times": {"this_property": ["r²SCAN single point with electric field gradients (16 atoms, 847 k-points, spin-polarised): 4.0 min on 16 vCPUs (Intel Xeon).", "r²SCAN single point with electric field gradients on a coarser k-mesh as a check (16 atoms, 360 k-points, spin-polarised): 1.9 min on 16 vCPUs (Intel Xeon).", "r²SCAN single point (16 atoms, 800 k-points, spin-polarised): 5.3 min on 16 vCPUs (Intel Xeon).", "Together these used 3.0 vCPU-hours."]}}